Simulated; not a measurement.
{"formula": "SrPtGa2", "space_group": "Cmcm", "property": "Bader charges", "method": {"name": "r²SCAN, with Bader's analysis of the density", "program": "our DFT code", "known_error": "In our tests on over 100 crystals, our DFT code's and VASP's mean charges of an element differed by 0.01 e in the median, and by about 0.3 e at most, in perchlorates, where our DFT code's match a calculation with all the electrons."}, "notes": ["A Bader charge is not an oxidation state: in a salt it's usually smaller, and in an alloy it also counts how the atoms share the space.", "Our own script averages the atoms' charges, and gives any maximum of the density on a bond between two like atoms of a non-metal or metalloid to those atoms.", "Electrons between the atoms, as in an electride, count as an atom's unless the density has a maximum there.", "The values leave out spin–orbit coupling."], "structure": {"cell": {"a": 4.201, "b": 11.272, "c": 7.323}, "sites": [["Sr", "4c", 0, 0.0549, 0.25], ["Pt", "4c", 0, 0.7809, 0.25], ["Ga", "8f", 0, 0.3313, 0.0575]], "relaxed_in": "r²SCAN", "starting_structure": "a calculated one from the Alexandria database"}, "values": {"mean_charges_e": {"Sr": 1.38, "Pt": -1.54, "Ga": 0.08}, "mean_basin_volumes_Å3": {"Sr": 19.5, "Pt": 26.3, "Ga": 20.4}}, "ground_state": {"method": "r²SCAN", "program": "our DFT code", "energy_above_hull_meV_per_atom": 25, "magnetic_order": "none"}, "notes_on_the_results": {"notes": ["The remaining notes are on the crystal's structure and ground state.", "The crystal lies 25 meV per atom above another structure of this formula, one built by analogy with a form of SrNiGe₂, in space group Cmcm too but with its atoms arranged differently."]}, "run_times": {"this_property": ["Our DFT code, r²SCAN single point with Bader charges (8 atoms, 540 k-points): 29 s on 4 vCPUs (AMD EPYC)."]}}